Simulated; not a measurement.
{"formula": "FrLuPo2", "space_group": "R-3m", "property": "refractive index and optical absorption", "method": {"name": "r²SCAN+rVV10 by independent particles, moved to HSE06's gap, without excitons, local fields, phonons or spin–orbit coupling", "program": "dft", "known_error": "In our test on PbTe, whose gap spin–orbit coupling nearly closes, this method falsely made it a solar cell of 28% efficiency."}, "notes": ["If p, d or f levels of Po form a band edge, spin–orbit coupling mixes them, which can shrink the spread between polarisations.", "The onsets share the error of HSE06's gap. We have no test against measurement on compounds of Po or At, and in our tests on 56 of Tl, Pb or Bi, HSE06 without spin–orbit coupling missed the measured gap by 0.5 eV on average, and was usually too wide.", "The remaining notes are on the crystal's structure and ground state.", "Nearly all the compounds of Fr and Po from which the hull is built are copies of like elements' compounds, so a missing competing phase is likelier than usual.", "The ground state's two gaps alone don't show whether spin–orbit coupling has inverted the bands.", "Without spin–orbit coupling, the gap in r²SCAN+rVV10 of a compound of Pb, Bi or Po can be far wider than the real one, as it is in PbTe and Bi₂Te₃.", "With spin–orbit coupling a gap in r²SCAN+rVV10 is usually too narrow, unless the bands are inverted, so it needn't be nearer the real one than the gap without."], "caution": "Some of these results are doubtful; see the notes after them.", "values": {"refractive_index_at_long_wavelengths": 2.71, "electronic_permittivity": 7.36, "refractive_index_at_589_nm": 3.21, "refractive_index_at_589_nm_by_polarisation": {"across c": 3.23, "along c": 3.18}, "birefringence_at_long_wavelengths": 0.082, "birefringence_at_589_nm": 0.042, "abbe_number": null, "onset_of_direct_absorption_at_1_per_μm_eV": 1.95, "onset_above_band_gap_eV": 0.39, "onset_of_direct_absorption_at_10_per_μm_eV": 2.59, "direct_absorption_at_589_nm_per_μm": 2.3, "efficiency_of_an_ideal_solar_cell_0.5_μm_thick_by_direct_absorption_percent": 22.5}, "structure": {"cell": {"a": 4.536, "c": 27.567}, "sites": [["Fr", "3a", 0, 0, 0], ["Lu", "3b", 0, 0, 0.5], ["Po", "6c", 0, 0, 0.2289]], "relaxed_in": "r²SCAN+rVV10", "starting_structure": "a guess, made by putting other elements into another crystal's structure, with its cell estimated from like compounds, by learned potentials and a fit to DFT's volumes"}, "ground_state": {"method": "r²SCAN+rVV10", "program": "dft", "energy_above_hull_meV_per_atom": 0, "magnetic_order": "none"}, "notes_on_the_results": {"notes": ["Spin–orbit coupling takes much of HSE06's gap, so this spectrum, which lacks it, may be far from the real one.", "Every transition is moved up by 0.24 eV, which makes the least direct gap 1.56 eV, as in HSE06. That is also its band gap.", "The transition across r²SCAN+rVV10's least direct gap, at Γ, is allowed: its Kane energy 2|p|²/m is 2.58 eV, as a mean over polarisations (3.9 across c and 0.00 along c). That is summed over the 2 transitions within about 0.03 eV of the lowest.", "Direct absorption that is under 1 per μm, but can still matter in a thick piece, begins at the least direct gap of 1.56 eV.", "Some polarisation reaches 1 per μm at 1.95 eV, and at 2.45 eV all of them do, a spread of 0.51 eV. By axis, it is first reached at 2.45 eV across c and 1.95 eV along c.", "Up to 9 eV, the mean ε₂, smoothed by 0.1 eV, has peaks of 11 at 2.9 eV and 9.5 at 5.8 eV.", "Light of 589 nm lies above the direct gap, so the index there is the real part of a complex one, which we haven't tested and which can change fast with the wavelength. The mean index rises by 0.7837 from 656 to 486 nm, for an Abbe number of 2.8, which doesn't count, since the crystal absorbs at or near those wavelengths.", "Sunlight (AM1.5G) offers 26.8 mA/cm² above the band gap of 1.56 eV, of which a film 500 nm thick on a mirror, with no reflection at its front, absorbs 19.4. With only the radiative loss of a perfect absorber with that gap, a film's efficiency would be 22.5%.", "Spin–orbit coupling, which is left out, narrows the least direct gap by 0.92 eV, and may move the onsets by as much. The absorption at 589 nm could then be much stronger. A solar cell's efficiency could be far from this one.", "Spin–orbit coupling may invert these bands, which would make this spectrum's edge false."]}, "run_times": {"this_property": ["HSE06 single point with band energies (4 atoms, 100 k-points, bands at 2 k-points): 42 s on 16 vCPUs (Intel Xeon).", "r²SCAN+rVV10 single point with independent-particle optics, 2 runs (4 atoms, 100 k-points): 38 s (1 k-point for the optics, 13 empty bands) and 17 min (33 empty bands, k·p interpolation between the k-points) on 4 vCPUs (Intel Xeon).", "Together these used 81 vCPU-minutes."]}}